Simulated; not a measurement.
{"formula": "La5PSe4", "space_group": "I4/mmm", "property": "band gap", "method": {"name": "HSE06, without phonons or spin–orbit coupling", "program": "dft", "known_error": "In our tests HSE06 closed several narrow gaps, of up to 0.3 eV, and an optical one of 0.75 eV. A zero can also be false where the real crystal has a lower symmetry."}, "notes": ["The calculation keeps the crystal's symmetry, so it could miss a gap that needs orbitals or charges to order, or atoms to pair."], "values": {"band_gap_eV": 0.0}, "structure": {"cell": {"a": 4.293, "c": 30.365}, "sites": [["La", "2a", 0, 0, 0], ["La", "4e", 0, 0, 0.2014], ["La", "4e", 0, 0, 0.4033], ["P", "2b", 0, 0, 0.5], ["Se", "4e", 0, 0, 0.1006], ["Se", "4e", 0, 0, 0.3016]], "relaxed_in": "r²SCAN+rVV10", "starting_structure": "a calculated one from the Alexandria database"}, "ground_state": {"method": "r²SCAN+rVV10", "program": "dft", "energy_above_hull_meV_per_atom": 15, "band_gap_eV": 0.0, "magnetic_order": "none"}, "run_times": {"this_property": ["HSE06 single point with band energies (10 atoms, 49 k-points, bands at 9 k-points): 3.4 min on 16 vCPUs (AMD EPYC)."]}}